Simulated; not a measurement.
{"formula": "C2H2N6", "space_group": "P2_1/c", "property": "band gap under pressure", "method": {"name": "r²SCAN+rVV10, from cells of slightly less and more volume with the shape and atoms relaxed, at 0 K", "program": "dft", "known_error": "In our tests of r²SCAN on nine mostly stiff crystals without moments, the gap's dE/d ln V was on average 1.0 eV from the measured one and its dE/dP 7 meV per GPa, though a soft crystal's error per GPa can be many times that."}, "notes": ["Its molecules, chains or layers are only weakly bound to one another, so the modulus, and any slope per GPa, is rough.", "The remaining notes are on the crystal's structure and ground state.", "In a crystal of molecules, the gap in r²SCAN+rVV10 was typically 35 to 45% narrower than by G₀W₀ in our tests."], "values": {"gap_slope_with_pressure_meV_per_GPa": -139, "gap_slope_with_log_volume_eV": 2.82, "least_direct_gap_slope_with_log_volume_eV": 1.71, "hydrostatic_bulk_modulus_GPa": 20.4}, "structure": {"cell": {"a": 3.461, "b": 11.867, "c": 5.154, "beta": 117.92}, "sites": [["C", "4e", 0.013, 0.0101, 0.136], ["H", "4e", 0.0143, 0.1779, 0.3114], ["N", "4e", 0.0169, 0.6675, 0.5927], ["N", "4e", 0.0306, 0.5879, 0.7749], ["N", "4e", 0.0099, 0.1232, 0.1553]], "relaxed_in": "r²SCAN+rVV10", "starting_structure": "a measured one from the Crystallography Open Database"}, "ground_state": {"method": "r²SCAN+rVV10", "program": "dft", "energy_above_hull_meV_per_atom": 412, "band_gap_eV": 3.61, "magnetic_order": "none"}, "notes_on_the_results": {"notes": ["With 2% less and more volume (steps of 0.02 in ln V), and the shape and atoms relaxed, the pressure changes by +0.44 and −0.37 GPa, which is a bulk modulus of 20.4 GPa. Each 1% of volume changes a by 0.63%, b by 0.12% and c by 0.17%, and the angles too.", "The r²SCAN+rVV10 gap changes by −60 meV when squeezed and by +53 meV when stretched, so dE/d ln V is 2.82 eV and dE/dP is −138.7 meV per GPa.", "The least direct gap changes by −37 meV when squeezed and by +32 meV when stretched, so its dE/d ln V is 1.71 eV and its dE/dP is −83.9 meV per GPa.", "The remaining notes are on the crystal's structure and ground state.", "Its volume ends 6% smaller than in the measured structure from which it began. The calculation leaves out thermal and zero-point expansion."]}, "run_times": {"this_property": ["r²SCAN+rVV10 relaxation in a fixed cell, 9 runs (20 atoms, 192 k-points): from 7 s (1 step) to 28 s (7 steps) on 16 vCPUs, summing to 1.9 min.", "r²SCAN+rVV10 single point with band energies, 3 runs (20 atoms): from 5 s (48 k-points, bands at 60 k-points) to 6 s (60 k-points, bands at 51 k-points) on 16 vCPUs (AMD EPYC), summing to 16 s.", "Together these used 34 vCPU-minutes."]}}